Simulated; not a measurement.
{"formula": "Na4TmSc3Se8", "space_group": "R-3m", "property": "effective masses", "method": {"name": "r²SCAN without spin–orbit coupling or phonons, as the bare bands' conductivity masses, averaged over each edge's carriers at 300 K", "program": "Our DFT code and BoltzTraP2 26.3.1", "known_error": "We have no test with 4f electrons in the core, and in our tests against HSE06 with spin–orbit coupling, r²SCAN's mean masses were 8% off for the electrons of 12 semiconductors and 13% off for the holes of nine, which were mostly too light."}, "notes": ["A carrier's mass is the harmonic mean over directions.", "The distance to the next band is the least at one k-point, among the states within 0.1 eV of the edge.", "Real 4f levels, which are left out, can lie within the gap, and then take the place of a band edge.", "Spin–orbit coupling splits a degenerate valence top, and can make the holes' density-of-states mass lighter.", "The calculated cell is nearly 4 copies of a smaller one. That folds the bands, so the next band can be the same one, brought from another wavevector.", "The remaining notes are on the crystal's structure and ground state.", "Tm is calculated as trivalent, with its 4f electrons held in the core, so their moment and levels are left out. Its PAW file is pslibrary's, regenerated with an added f projector that was set by agreement with VASP.", "Tm's empty 4f level may really lie below the conduction band, and narrow the gap.", "The gap in r²SCAN is typically 20 to 30% too narrow, by our tests."], "structure": {"cell": {"a": 7.929, "c": 20.659}, "sites": [["Na", "3a", 0, 0, 0], ["Na", "9e", 0.5, 0, 0], ["Tm", "3b", 0, 0, 0.5], ["Sc", "9d", 0.5, 0, 0.5], ["Se", "6c", 0, 0, 0.2395], ["Se", "18h", 0.163, 0.837, 0.0924]], "relaxed_in": "r²SCAN", "starting_structure": "a calculated one from the Alexandria database"}, "values": {"electron_mass_mₑ": 0.82, "electron_masses_by_direction_mₑ": {"in the ab plane": 0.7, "along c": 1.2}, "electron_density_of_states_mass_mₑ": 1.6, "effective_density_of_conduction_states_at_300_K_per_cm3": 5.1e+19, "distance_to_the_next_conduction_band_eV": 0.0, "hole_mass_mₑ": 0.63, "hole_masses_by_direction_mₑ": {"in the ab plane": 0.44, "along c": 4.4}, "hole_density_of_states_mass_mₑ": 1.4, "effective_density_of_valence_states_at_300_K_per_cm3": 4.2e+19, "distance_to_the_next_valence_band_eV": 0.0}, "ground_state": {"method": "r²SCAN", "program": "our DFT code", "energy_above_hull_meV_per_atom": 4, "magnetic_order_without_4f_moments": "none"}, "notes_on_the_results": {"notes": ["Two bands meet at the conduction bottom, to within 5 meV.", "Two bands meet at the valence top, to within 5 meV."]}, "run_times": {"this_property": ["Our DFT code, r²SCAN single point with band energies (16 atoms, 3×3×3 k-mesh, bands at 24 k-points): 19 s on 4 vCPUs (Intel Xeon).", "Our DFT code, r²SCAN single point with band energies, 5 runs (16 atoms, 3×3×3 k-mesh): from 22 s (bands at 124 k-points) to 39 s (bands at 320 k-points) on 16 vCPUs (Intel Xeon), summing to 2.5 min.", "BoltzTraP2, band interpolation and Boltzmann transport (16 atoms, 6 bands, 496 irreducible k-points): 18 s on 4 vCPUs (AMD EPYC).", "Together these used 42 vCPU-minutes."]}}